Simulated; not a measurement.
{"formula": "Ba4ZrTi3O12", "space_group": "R-3m", "property": "phonon spectrum", "method": {"name": "harmonic phonons by finite displacements in r²SCAN", "program": "Our DFT code for the forces and phonopy 4.13 for the interpolation, with our own scripts for the force constants and sums", "known_error": "In our tests of r²SCAN, 11 of 136 crystals with a measured structure had an imaginary mode, and in 7 crystals whose lowest mode was at 20i to 73i cm⁻¹, VASP's lay within 9 cm⁻¹ of it."}, "notes": ["The force constants are from frozen waves at 4 distinct wavevectors, on a superlattice that is at least 11 Å across.", "The LO–TO splitting is from Born charges and ε∞ found by perturbation theory in our DFT code with r²SCAN.", "The zone's boundary is listed only where a wave doubles the cell.", "The dispersion's lines are in the reciprocal axes of the conventional cell, and run from Γ up to the wave that doubles the primitive cell. A point with * is interpolated, which is least sure for the lowest branches, and can make a real mode imaginary. At ζ = 0 the longitudinal modes have their shift for that direction.", "A negative frequency is an imaginary one.", "Wavevectors q are in the reciprocal axes of the conventional cell.", "The remaining notes are on the crystal's structure and ground state.", "The gap in r²SCAN is typically 20 to 30% too narrow, by our tests."], "caution": "Some of these results are doubtful; see the notes after them.", "values": {"has_imaginary_modes": true, "most_imaginary_frequency_cm-1": -21, "most_imaginary_at": "Γ", "highest_frequency_cm-1": 833, "optical_frequencies_at_gamma_cm-1": [-21, -21, 65, 65, 84, 87, 87, 90, 102, 102, 103, 103, 105, 113, 113, 132, 132, 146, 155, 164, 164, 176, 212, 227, 227, 261, 261, 263, 271, 271, 279, 279, 301, 358, 358, 381, 381, 404, 416, 416, 421, 425, 425, 480, 480, 491, 491, 491, 527, 527, 539, 539, 560, 603, 676, 746, 833], "frequencies_at_zone_boundary_cm-1": {"q = (0, 1/2, 1)": [30, 41, 68, 69, 79, 81, 87, 88, 91, 94, 100, 103, 103, 107, 108, 134, 135, 154, 159, 166, 176, 183, 203, 207, 215, 233, 245, 249, 256, 266, 272, 283, 287, 289, 301, 310, 324, 350, 368, 385, 395, 413, 415, 425, 450, 456, 476, 479, 488, 490, 513, 525, 548, 549, 550, 604, 664, 730, 733, 816], "q = (0, 0, 3/2)": [31, 31, 43, 43, 62, 67, 67, 85, 93, 96, 96, 98, 105, 105, 110, 116, 116, 119, 132, 132, 163, 164, 178, 178, 185, 189, 189, 211, 215, 215, 306, 306, 313, 313, 346, 346, 355, 368, 381, 381, 401, 409, 409, 430, 430, 479, 479, 491, 491, 492, 526, 526, 539, 539, 556, 562, 669, 673, 787, 833], "q = (1/2, 0, 1/2)": [59, 65, 65, 76, 77, 78, 86, 88, 92, 95, 97, 102, 112, 127, 135, 141, 144, 146, 159, 170, 183, 184, 195, 202, 211, 220, 237, 250, 257, 259, 262, 264, 286, 301, 315, 319, 334, 348, 360, 383, 402, 410, 411, 430, 447, 451, 478, 479, 488, 489, 522, 523, 544, 548, 558, 590, 664, 728, 735, 820]}, "dispersion_cm-1": {"(ζ, 0, 0)": {"ζ = 0": [-21, 0, 0, 0, 38, 65, 65, 84, 87, 87, 90, 102, 102, 103, 105, 113, 113, 130, 132, 146, 155, 162, 164, 176, 184, 212, 227, 227, 261, 263, 271, 271, 278, 279, 301, 330, 358, 358, 381, 383, 404, 416, 421, 423, 425, 425, 480, 491, 491, 491, 491, 527, 539, 539, 560, 603, 676, 731, 746, 833], "ζ = 3/4*": [48, 48, 59, 62, 71, 83, 83, 92, 93, 94, 100, 100, 104, 112, 119, 129, 135, 135, 143, 155, 160, 176, 182, 186, 200, 207, 222, 225, 238, 249, 268, 287, 301, 312, 316, 335, 346, 361, 372, 381, 392, 409, 410, 430, 434, 456, 477, 480, 492, 492, 512, 524, 528, 544, 571, 591, 670, 709, 753, 827], "ζ = 3/2": [30, 41, 68, 69, 79, 81, 87, 88, 91, 94, 100, 103, 103, 107, 108, 134, 135, 154, 159, 166, 176, 183, 203, 207, 215, 233, 245, 249, 256, 266, 272, 283, 287, 289, 301, 310, 324, 350, 368, 385, 395, 413, 415, 425, 450, 456, 476, 479, 488, 490, 513, 525, 548, 549, 550, 604, 664, 730, 733, 816]}, "(ζ, ζ, 0)": {"ζ = 0": [-21, 0, 0, 0, 38, 65, 65, 84, 87, 87, 90, 102, 102, 103, 105, 113, 113, 130, 132, 146, 155, 162, 164, 176, 184, 212, 227, 227, 261, 263, 271, 271, 278, 279, 301, 330, 358, 358, 381, 383, 404, 416, 421, 423, 425, 425, 480, 491, 491, 491, 491, 527, 539, 539, 560, 603, 676, 731, 746, 833], "ζ = 1/3*": [29, 56, 68, 71, 72, 78, 79, 90, 93, 96, 99, 110, 117, 124, 144, 147, 155, 156, 168, 174, 183, 184, 200, 208, 217, 226, 236, 239, 242, 268, 271, 272, 300, 300, 303, 320, 336, 337, 355, 384, 403, 404, 422, 422, 452, 459, 462, 482, 486, 487, 527, 530, 535, 547, 577, 580, 663, 732, 738, 808], "ζ = 1/2": [30, 41, 68, 69, 79, 81, 87, 88, 91, 94, 100, 103, 103, 107, 108, 134, 135, 154, 159, 166, 176, 183, 203, 207, 215, 233, 245, 249, 256, 266, 272, 283, 287, 289, 301, 310, 324, 350, 368, 385, 395, 413, 415, 425, 450, 456, 476, 479, 488, 490, 513, 525, 548, 549, 550, 604, 664, 730, 733, 816]}, "(0, 0, ζ)": {"ζ = 0": [-21, -21, 0, 0, 0, 65, 65, 86, 87, 87, 90, 102, 102, 103, 103, 109, 113, 113, 132, 132, 146, 164, 164, 176, 212, 227, 227, 261, 261, 262, 271, 271, 279, 279, 301, 358, 358, 381, 381, 389, 404, 416, 416, 425, 425, 480, 480, 487, 491, 491, 527, 527, 539, 539, 557, 560, 669, 676, 785, 833], "ζ = 3/4*": [20, 20, 23, 23, 52, 71, 71, 85, 86, 94, 94, 95, 96, 107, 107, 112, 112, 118, 133, 133, 135, 166, 166, 181, 212, 217, 217, 222, 226, 226, 293, 293, 300, 300, 329, 353, 353, 381, 381, 382, 402, 412, 412, 428, 428, 479, 479, 490, 491, 491, 527, 527, 539, 539, 556, 561, 669, 675, 786, 833], "ζ = 3/2": [31, 31, 43, 43, 62, 67, 67, 85, 93, 96, 96, 98, 105, 105, 110, 116, 116, 119, 132, 132, 163, 164, 178, 178, 185, 189, 189, 211, 215, 215, 306, 306, 313, 313, 346, 346, 355, 368, 381, 381, 401, 409, 409, 430, 430, 479, 479, 491, 491, 492, 526, 526, 539, 539, 556, 562, 669, 673, 787, 833]}}, "density_of_states": {"bin_width_cm-1": 50, "percent_of_modes": [2, 16, 12, 9, 9, 8, 6, 6, 7, 8, 7, 3, 0, 2, 3, 0, 2], "percent_imaginary": "<0.1"}, "mean_frequency_cm-1": null, "zero_point_energy_meV_per_atom": null, "vibrational_entropy_J_per_K_mol_atoms": null, "isochoric_heat_capacity_J_per_K_mol_atoms": null}, "structure": {"cell": {"a": 5.836, "c": 28.728}, "sites": [["Ba", "6c", 0, 0, 0.1321], ["Ba", "6c", 0, 0, 0.28], ["Zr", "3a", 0, 0, 0], ["Ti", "3b", 0, 0, 0.5], ["Ti", "6c", 0, 0, 0.4076], ["O", "18h", 0.1496, 0.8504, 0.4568], ["O", "18h", 0.1633, 0.8367, 0.6249]], "relaxed_in": "r²SCAN", "starting_structure": "a calculated one from the Open Quantum Materials Database"}, "ground_state": {"method": "r²SCAN", "program": "our DFT code", "energy_above_hull_meV_per_atom": 25, "magnetic_order": "none"}, "notes_on_the_results": {"notes": ["There are imaginary modes at 1 of the 4 wavevectors that were calculated. The lowest calculated mode is 21i cm⁻¹ at Γ. It has 46% of its kinetic energy on Ti, 30% on Ba and 15% on Zr, and moves the atoms mostly perpendicular to c. Ti moves furthest. So the crystal would probably distort at 0 K, unless zero-point motion prevents it. Heat can make such a structure stable, which harmonic phonons can't show.", "The optical frequencies at Γ are without the shift of the longitudinal modes, which takes none above the highest.", "The sums over the modes don't count as values, since they need every mode to be real. With every imaginary mode taken as a real one of the same size, the sums over the zone give a mean frequency of 301 cm⁻¹, a zero-point energy of 56.0 meV per atom, and at 298 K an entropy of 24.6 and a heat capacity of 20.3 J/(K·mol of atoms). The lowest gap in the spectrum runs from 604 to 663 cm⁻¹."]}, "run_times": {"this_property": ["Our DFT code, r²SCAN single point (20 atoms, 128 k-points): 12 s on 4 vCPUs (AMD EPYC).", "Our DFT code, r²SCAN single point, 66 runs: from 13 s (20 atoms, 128 k-points) to 63 s (40 atoms, 64 k-points) on 16 vCPUs (AMD EPYC), summing to 40 min.", "Our DFT code, r²SCAN DFPT permittivity and Born charges with their ground state (20 atoms, 64 k-points, further k-points of its own for the field's response): 13 s on 16 vCPUs (AMD EPYC).", "phonopy, phonon spectrum and thermal properties from given force constants (20 atoms): 6 s on 4 vCPUs (AMD EPYC).", "phonopy, phonon density of states from given force constants (20 atoms): 3 s on 4 vCPUs (AMD EPYC).", "phonopy, phonon dispersion from given force constants (20 atoms): 2 s on 4 vCPUs (AMD EPYC).", "Together these used 11 vCPU-hours."]}}